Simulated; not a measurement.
{"formula": "Sc3Ir", "space_group": "Cmcm", "property": "relaxed structure and formation energy", "method": {"name": "r²SCAN", "program": "dft", "known_error": "On alloys and other crystals with few anions or none in our tests, it missed measured formation enthalpies by 0.05 eV per atom and volumes by 1.5% on average. Its competing phases and elements may have used any of our builds. Put on one zero, their energies agreed within 0.13 meV per atom in nine of ten, but about one magnetic run in fifty ended in another state."}, "notes": ["A learned potential took the relaxation's first steps, and DFT finished it. No distortion of lower symmetry was looked for, except any that an order of spins or orbitals brings, so the crystal may be unstable against one.", "The values with spin–orbit coupling rest on a further run, with no atom moved. All the others leave it out.", "The hull is built from a list of measured and predicted phases of these elements, in the same method. Most of those were relaxed by a learned potential and then loosely by DFT, which in a few left the potential's cell as it was.", "In our tests the cohesive energies of 22 transition metals missed by 0.4 eV per atom on average, and a compound carries its elements' errors in proportion.", "The states at the Fermi level are averaged over about 0.1 eV.", "A label such as Sc1 counts that element's sites, in the structure's order.", "The formation energy is relative to hcp Sc (ferromagnetic in r²SCAN, unlike the real metal; the moments lower that metal by about 40 meV per Sc atom) and fcc Ir."], "values": {"formation_energy_eV_per_atom": -0.626, "energy_above_hull_meV_per_atom": 73, "cohesive_energy_eV_per_atom": 5.43, "band_gap_eV": 0.0, "states_at_fermi_level_per_eV_per_atom": 0.96, "unenhanced_sommerfeld_coefficient_mJ_per_K2_per_mol_of_atoms": 2.27, "density_g_per_cm3": 6.37, "volume_Å3_per_atom": 21.32, "magnetic_order": "none", "formation_energy_with_spin_orbit_eV_per_atom": -0.622, "band_gap_with_spin_orbit_eV": 0.0, "states_at_fermi_level_with_spin_orbit_per_eV_per_atom": 0.95, "dimensions_of_bonding": 3, "is_polar": false, "nearest_neighbours_Å": {"Sc–Ir": 2.68}, "neighbours": {"Sc1": "2 Ir at 2.68 Å (86° apart) and 12 Sc at 3.31 to 3.64 Å [1 more Ir at 3.58 Å]", "Sc2": "3 Ir (2 at 2.73 and 1 at 2.90 Å) and 11 Sc at 3.14 to 3.64 Å", "Ir": "8 Sc (2 at 2.68, 4 at 2.73 and 2 at 2.90 Å)"}, "shortest_distances_of_other_pairs_Å": {"Ir–Ir": 3.64}, "lowest_mixture_of_other_formulas": [{"formula": "Sc11Ir4", "space_group": "Fm-3m", "share_of_atoms": 0.938, "formation_energy_eV_per_atom": -0.746, "structure_is_from": "the Materials Project"}, {"formula": "Sc", "share_of_atoms": 0.062}], "energy_above_that_mixture_meV_per_atom": 73}, "structure": {"cell": {"a": 3.638, "b": 11.078, "c": 8.464}, "sites": [["Sc", "4c", 0, 0.0659, 0.25], ["Sc", "8f", 0, 0.3598, 0.0645], ["Ir", "4c", 0, 0.7431, 0.25]], "relaxed_in": "r²SCAN", "before_relaxation": {"source": "a calculated one from the Alexandria database", "space_group": "Cmcm", "cell": {"a": 3.641, "b": 11.074, "c": 8.462}, "sites": [["Sc", "4c", 0, 0.0634, 0.25], ["Sc", "8f", 0, 0.3607, 0.0631], ["Ir", "4c", 0, 0.7444, 0.25]]}}, "notes_on_the_results": {"notes": ["Another structure of this formula, one built by analogy with a form of Lu₃Ir, in space group Pnma, lies 37 meV per atom below the crystal. That structure has a formation energy of −0.664 eV per atom and 21.4 Å³ per atom, and is listed with 16 atoms in its primitive cell. On its own mesh of k-points, that structure's gap is zero in r²SCAN.", "No lower state came from starting with parallel or opposed spins."]}, "run_times": {"relaxation_and_ground_state": ["The learned potential PET-MAD, first guess at the structure, which DFT may not use (8 atoms): 13 s on 4 vCPUs (AMD EPYC).", "r²SCAN single point, 15 runs (8 atoms): from 6 s (240 k-points, light settings) to 44 s (240 k-points, spin-polarised, light settings) on 4 vCPUs, summing to 6.0 min.", "r²SCAN single point, 4 runs (spin-polarised, light settings): from 14 s to 21 s (both of those: 8 atoms, 240 k-points) on 16 vCPUs, summing to 72 s.", "r²SCAN relaxation (8 atoms, 288 k-points, 6 steps): 11 s on 16 vCPUs (AMD EPYC).", "r²SCAN single point with band energies (8 atoms, 288 k-points, bands at 242 k-points): 10 s on 16 vCPUs (AMD EPYC).", "r²SCAN single point with density of states (8 atoms, 108 k-points, 864-point k-mesh for the density of states): 20 s on 4 vCPUs (AMD EPYC).", "r²SCAN+SOC single point with density of states (8 atoms, 108 k-points, 864-point k-mesh for the density of states): 13 s on 16 vCPUs (AMD EPYC).", "Together these used 54 vCPU-minutes."]}}